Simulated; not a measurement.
{"formula": "Ba3Sr3AuIn2", "space_group": "P-62m", "property": "magnetic moments under pressure", "method": {"name": "r²SCAN, from cells of slightly less and more volume with the shape and atoms relaxed, at 0 K", "program": "dft", "known_error": "In our tests of r²SCAN on three strongly magnetic metals, the net moment's fall with pressure was within 12% of the measured one in two of them, but three times too small in YFe₂, and in 29 crystals whose d ln m/d ln V was 1 or more, another meta-GGA found no magnetic order in half, and typically differed by a factor of two in the rest."}, "notes": ["The values leave out spin–orbit coupling.", "The remaining notes are on the crystal's structure and ground state.", "r²SCAN can give a metal moments that are too large, or that the real one lacks, and can choose the wrong order."], "caution": "Some of these results are doubtful; see the notes after them.", "values": {"log_moment_slope_with_log_volume": 1.0, "hydrostatic_bulk_modulus_GPa": 19.8}, "structure": {"cell": {"a": 9.693, "c": 4.645}, "sites": [["Ba", "3f", 0.4152, 0, 0], ["Sr", "3g", 0.7611, 0, 0.5], ["Au", "1a", 0, 0, 0], ["In", "2d", "1/3", "2/3", 0.5]], "relaxed_in": "r²SCAN", "starting_structure": "a calculated one from the Alexandria database"}, "ground_state": {"method": "r²SCAN", "program": "dft", "energy_above_hull_meV_per_atom": 67, "magnetic_order": "ferromagnetic", "kind_of_order_is_decided_in_this_method": false}, "notes_on_the_results": {"notes": ["With 2% less and more volume (steps of 0.02 in ln V), and the shape and atoms relaxed, in the same magnetic order, the pressure changes by +0.41 and −0.38 GPa, which is a bulk modulus of 19.8 GPa. Each 1% of volume changes a by 0.38% and c by 0.24%.", "The integral of the spin density's size, which is 0.32 μB per atom, changes by −2.07% when squeezed and by +1.92% when stretched, so d ln m/d ln V is 1.00. The net moment changes by −0.017 and +0.014 μB per formula unit.", "Its elastic constants didn't settle whether the structure is mechanically stable, and these results are for it with its symmetry kept.", "The remaining notes are on the crystal's structure and ground state.", "In its magnetic order, a distortion shifts atoms by up to 0.01 Å, which is averaged out in the structure that is given.", "Spin–orbit coupling takes the ground state's density of states at the Fermi level from 0.52 to 0.62 per eV per atom."]}, "run_times": {"this_property": ["r²SCAN relaxation in a fixed cell, 5 runs (18 atoms, 150 k-points, spin-polarised): from 67 s (1 step) to 4.2 min (3 steps) on 16 vCPUs, summing to 9.3 min."]}}